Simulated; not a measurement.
{"material": "In(101) on KCl(001) (rock salt structure)", "family": "metal films on oxides and halides", "design": {"metal": "In(101)", "substrate": "KCl(001)"}, "interface": "In(101) on KCl(001) (rock salt structure)", "metal_structure": "body-centred tetragonal", "model": "A clean film on a clean face, at 0 K. It is strained to a common cell with at least six of its atoms to a layer, and never to a smaller one or a multiple of that, even where the two lattices match, so it usually meets the face at many different sites. The work of adhesion is the work to part them, or twice the metal's surface energy if that is less. The contact angle follows from it by the Young–Dupré equation.", "method": "r²SCAN+rVV10 with PAW, in the DFT code. The learned potential PET-MAD searched for the face's reconstruction and the film's placing, and DFT relaxed the lowest that it found, with the ceramic's lower half held and the film's outer layers rigid. There is no dipole correction. Each material's crystal, the ceramic's surface energy and the metal's were calculated once beforehand, and aren't among this design's timed runs. The crystals are from the DFT code, and a surface energy whose method isn't given above is from the DFT code.", "check_against_measurements": {"summary": "The work of adhesion was compared with published wetting, mostly read at second hand (Harding 1970, Ogino 1973, Li 1992, Gladkikh 2015, and others). Nearly all is of liquid drops, whose works were divided by 0.78, the median ratio of the liquids' measured tensions to the calculated surface energies. On 46 pairs, changes were 0.73 J/m² off, against 0.84 for predicting none, but changes of substrate alone were no better than predicting none, and Fe, Co and Ni on silica came out about 1 J/m² too low. So the least change is supported only for a change of metal. A single contact angle, fitted to all pairs, does better, at 0.60. Pairs that reacted in the laboratory were left out, though some are allowed here, such as Ti on MgO. The angle was not scored, and the height and the barrier are unchecked. Three pairs that were found later, on Y₂O₃ and BaTiO₃, were missed by 0.4 to 0.6 J/m², and leave those figures nearly as they are. Only 16 of the listed crystals were compared, so the rest are unchecked, as are films of Sb, Bi and compounds.", "properties": {"work of adhesion": {"bar": "missed, with an error in a change of 0.73 J/m² where at most 0.45 was allowed, and 73% of signs right where 80% were needed", "least_change_taken_as_resolved": "0.8 J/m²"}}, "failed": {"a work of adhesion's change between two substrates": "an error in a change of 0.68 J/m², against a bar of 0.45 and 0.60 for predicting no change"}}, "work_of_adhesion_J_per_m2": 0.26, "work_to_part_J_per_m2": 0.26, "work_to_part_before_sides_relax_J_per_m2": 0.27, "work_to_part_by_PET_MAD_J_per_m2": 0.04, "given_back_as_sides_relax_J_per_m2": {"film": 0.01, "ceramic": 0.0}, "contact_angle_degrees": 120, "metal_surface_energy_J_per_m2": 0.52, "ceramic_surface_energy_mean_of_both_faces_J_per_m2": 0.21, "first_layer_above_highest_ceramic_atom_angstrom": 3.42, "first_layer_to_nearest_ceramic_atom": {"In–K": {"least_angstrom": 3.68, "mean_angstrom": 3.91, "film_atoms": 12, "film_atoms_near_the_least": 10, "near_means_within_angstrom": 0.35}, "In–Cl": {"least_angstrom": 3.24, "mean_angstrom": 3.91, "film_atoms": 12, "film_atoms_near_the_least": 3, "near_means_within_angstrom": 0.35}}, "in_the_top_angstrom_of_a_cell_of_the_bare_face": "1 Cl and 1 K", "area_angstrom2": 116.6, "film_principal_strains": [0.0406, -0.0167], "angle_as_laid_between_film_shortest_in_plane_bond_and_face_shortest_repeat_degrees": 26.6, "k_mesh": [3, 2, 1], "electron_barrier_with_HSE06_edges_eV": 2.82, "ceramic_HSE06_gap_on_its_mesh_eV": 6.6, "barrier_range_over_the_middle_atoms_eV": 0.09, "barrier_definition": "The bulk's HSE06 conduction edge, lined up on the electrostatic potential at the slab's middle atoms, less the slab's r²SCAN+rVV10 Fermi level. The range is the span of those atoms' line-ups. That span is between single sites of a thin, relaxed slab, and isn't the mean's error. In 173 test designs the innermost atoms alone moved the mean by at most about 0.25 eV.", "structure_relaxed_by_PET_MAD": {"cell_angstrom": [[4.409, 8.818, 0.0], [-8.818, 8.818, 0.0], [0.0, 0.0, 28.881]], "elements": ["K", "K", "K", "K", "K", "K", "Cl", "Cl", "Cl", "Cl", "Cl", "Cl", "K", "K", "K", "K", "K", "K", "Cl", "Cl", "Cl", "Cl", "Cl", "Cl", "K", "K", "K", "K", "K", "K", "Cl", "Cl", "Cl", "Cl", "Cl", "Cl", "In", "In", "In", "In", "In", "In", "In", "In", "In", "In", "In", "In", "In", "In", "In", "In", "In", "In", "In", "In", "In", "In", "In", "In", "In", "In", "In", "In", "In", "In", "In", "In", "In", "In", "In", "In", "In", "In", "In", "In", "In", "In", "In", "In", "In", "In", "In", "In"], "positions_angstrom": [[-2.203, 6.613, 5.518], [-2.203, 11.022, 5.518], [-6.612, 6.613, 5.518], [-6.612, 11.022, 5.518], [2.206, 6.613, 5.518], [-2.203, 2.204, 5.518], [-4.409, 4.409, 5.5], [-4.409, 8.818, 5.5], [-4.409, 13.227, 5.5], [-8.818, 8.818, 5.5], [0.0, 4.409, 5.5], [0.0, 8.818, 5.5], [-4.409, 4.409, 8.635], [-4.409, 8.818, 8.635], [-4.409, 13.227, 8.635], [0.0, 0.0, 8.635], [0.0, 4.409, 8.635], [0.0, 8.818, 8.635], [-2.204, 6.613, 8.635], [-2.204, 11.022, 8.635], [-6.613, 6.613, 8.635], [-6.613, 11.022, 8.635], [2.204, 6.613, 8.635], [-2.204, 2.204, 8.635], [-2.192, 6.604, 11.776], [-2.18, 10.973, 11.756], [-2.167, 15.437, 11.756], [-6.605, 11.001, 11.759], [2.187, 6.6, 11.768], [2.204, 11.035, 11.764], [-4.431, 4.394, 11.804], [-4.404, 8.811, 11.737], [-4.386, 13.204, 11.877], [-0.002, -0.003, 11.842], [0.024, 4.39, 11.769], [0.031, 8.809, 11.761], [-4.888, 24.214, 15.45], [-6.457, 21.233, 15.505], [-3.205, 21.334, 15.316], [-7.732, 18.261, 15.348], [-4.379, 18.254, 15.095], [-1.09, 18.544, 15.415], [-5.989, 15.439, 15.588], [-2.605, 15.533, 15.561], [-8.112, 24.474, 15.456], [0.138, 21.556, 15.027], [-9.676, 21.583, 15.235], [-6.598, 27.415, 15.507], [-3.277, 25.287, 18.12], [-4.743, 22.33, 18.095], [-1.404, 22.338, 18.085], [-6.144, 19.35, 18.069], [-2.895, 19.463, 18.03], [0.447, 19.55, 18.06], [-4.328, 16.542, 18.095], [-1.006, 16.585, 18.105], [-6.522, 25.373, 18.105], [-2.523, 13.578, 18.071], [-8.049, 22.444, 18.069], [-9.415, 19.524, 18.059], [-5.003, 26.24, 20.682], [-6.473, 23.3, 20.682], [-3.166, 23.3, 20.682], [-7.943, 20.361, 20.682], [-4.636, 20.361, 20.682], [-1.329, 20.361, 20.682], [-6.106, 17.422, 20.682], [-2.799, 17.422, 20.682], [-8.31, 26.24, 20.682], [-4.269, 14.482, 20.682], [-9.78, 23.3, 20.682], [-11.249, 20.361, 20.682], [-4.714, 24.185, 23.381], [-6.184, 21.246, 23.381], [-2.877, 21.246, 23.381], [-7.654, 18.306, 23.381], [-4.347, 18.306, 23.381], [-1.04, 18.306, 23.381], [-5.817, 15.367, 23.381], [-2.51, 15.367, 23.381], [-8.021, 24.185, 23.381], [0.429, 21.246, 23.381], [-9.491, 21.246, 23.381], [-6.551, 27.124, 23.381]]}, "structure_relaxed_by_DFT": {"cell_angstrom": [[4.409, 8.818, 0.0], [-8.818, 8.818, 0.0], [0.0, 0.0, 28.881]], "elements": ["K", "K", "K", "K", "K", "K", "Cl", "Cl", "Cl", "Cl", "Cl", "Cl", "K", "K", "K", "K", "K", "K", "Cl", "Cl", "Cl", "Cl", "Cl", "Cl", "K", "K", "K", "K", "K", "K", "Cl", "Cl", "Cl", "Cl", "Cl", "Cl", "In", "In", "In", "In", "In", "In", "In", "In", "In", "In", "In", "In", "In", "In", "In", "In", "In", "In", "In", "In", "In", "In", "In", "In", "In", "In", "In", "In", "In", "In", "In", "In", "In", "In", "In", "In", "In", "In", "In", "In", "In", "In", "In", "In", "In", "In", "In", "In"], "positions_angstrom": [[-2.203, 6.613, 5.518], [-2.203, 11.022, 5.518], [-6.612, 6.613, 5.518], [-6.612, 11.022, 5.518], [2.206, 6.613, 5.518], [-2.203, 2.204, 5.518], [-4.409, 4.409, 5.5], [-4.409, 8.818, 5.5], [-4.409, 13.227, 5.5], [-8.818, 8.818, 5.5], [0.0, 4.409, 5.5], [0.0, 8.818, 5.5], [-4.409, 4.409, 8.635], [-4.409, 8.818, 8.635], [-4.409, 13.227, 8.635], [0.0, 0.0, 8.635], [0.0, 4.409, 8.635], [0.0, 8.818, 8.635], [-2.204, 6.613, 8.635], [-2.204, 11.022, 8.635], [-6.613, 6.613, 8.635], [-6.613, 11.022, 8.635], [2.204, 6.613, 8.635], [-2.204, 2.204, 8.635], [-2.204, 6.615, 11.753], [-2.199, 10.996, 11.728], [-2.188, 15.442, 11.74], [-6.618, 11.022, 11.729], [2.18, 6.611, 11.743], [2.196, 11.042, 11.733], [-4.429, 4.403, 11.755], [-4.419, 8.826, 11.733], [-4.401, 13.218, 11.788], [-0.009, 0.01, 11.781], [0.004, 4.404, 11.734], [0.013, 8.824, 11.738], [-4.888, 24.26, 15.25], [-6.42, 21.33, 15.287], [-3.15, 21.347, 15.204], [-7.851, 18.344, 15.173], [-4.504, 18.328, 15.005], [-1.167, 18.427, 15.201], [-5.989, 15.447, 15.372], [-2.686, 15.496, 15.381], [-8.206, 24.344, 15.265], [0.182, 21.457, 14.974], [-9.686, 21.437, 15.111], [-6.705, 27.234, 15.302], [-3.298, 25.272, 17.883], [-4.751, 22.325, 17.877], [-1.414, 22.293, 17.865], [-6.196, 19.364, 17.836], [-2.92, 19.394, 17.82], [0.394, 19.459, 17.834], [-4.382, 16.513, 17.892], [-1.044, 16.495, 17.899], [-6.568, 25.264, 17.886], [-2.551, 13.488, 17.851], [-8.082, 22.347, 17.859], [-9.499, 19.44, 17.849], [-4.965, 26.288, 20.434], [-6.435, 23.348, 20.434], [-3.128, 23.348, 20.434], [-7.905, 20.409, 20.434], [-4.598, 20.409, 20.434], [-1.291, 20.409, 20.434], [-6.068, 17.47, 20.434], [-2.761, 17.47, 20.434], [-8.272, 26.288, 20.434], [-4.231, 14.531, 20.434], [-9.742, 23.348, 20.434], [-11.211, 20.409, 20.434], [-4.676, 24.233, 23.134], [-6.146, 21.294, 23.134], [-2.839, 21.294, 23.134], [-7.616, 18.354, 23.134], [-4.309, 18.354, 23.134], [-1.002, 18.354, 23.134], [-5.779, 15.415, 23.134], [-2.472, 15.415, 23.134], [-7.983, 24.233, 23.134], [0.467, 21.294, 23.134], [-9.453, 21.294, 23.134], [-6.513, 27.172, 23.134]]}, "run_times": ["search of a film's placings with PET-MAD (84 atoms): 36 s on 16 vCPUs (AMD EPYC).", "r²SCAN+rVV10 relaxation of a slab, 5 runs (36 to 84 atoms): 28 to 120 s each on 16 vCPUs (AMD EPYC, Intel Xeon).", "r²SCAN+rVV10 relaxation of a joined cell (84 atoms): 286 s on 16 vCPUs (Intel Xeon).", "r²SCAN+rVV10 relaxation of a bare slab, 2 runs (36 atoms): 27 to 39 s each on 16 vCPUs (Intel Xeon).", "r²SCAN+rVV10 relaxation of a bare film in the DFT code, 2 runs (48 atoms): 50 to 70 s each on 16 vCPUs (AMD EPYC).", "r²SCAN+rVV10 single point of a crystal (2 atoms): 8 s on 16 vCPUs (Intel Xeon).", "HSE06 single point of a crystal (2 atoms): 11 s on 16 vCPUs (Intel Xeon).", "r²SCAN+rVV10 single point of a joined cell (84 atoms): 18 s on 16 vCPUs (AMD EPYC)."]}